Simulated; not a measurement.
{"formula": "Ac2RuO5", "space_group": "I4/m", "property": "electric field gradients and quadrupole couplings", "method": {"name": "r²SCAN", "program": "dft", "known_error": "In our tests on 74 crystals, none a known magnet or with a U, 83 quadrupole couplings lay typically 10% from the measured ones, but small ones can be far off, and in four salts with nearly degenerate d orbitals Fe's Mössbauer splittings were mostly 1.6 to 3 times too large."}, "notes": ["The gradients are for atoms at rest. Vzz is the tensor's principal value of largest size. A coupling is the size of eQVzz/h, for the isotope's tabulated quadrupole moment Q (Stone, IAEA, INDC(NDS)-0833, 2021). A site's number counts its element's sites in the structure's order.", "We haven't compared a gradient at Ac with measurement, so the known error doesn't cover it.", "The gradients are those of the magnetic state, whose order, uneven filling of the orbitals or slight distortion can give a site a gradient or an asymmetry that the structure's symmetry forbids. Where it makes a site's atoms differ, the largest is given. An NQR line leaves out the hyperfine field of that order, which would split it.", "The values leave out spin–orbit coupling.", "The remaining notes are on the crystal's structure and ground state.", "The magnetic orders were compared without spin–orbit coupling, which is strong on Ru, and can change which is lowest.", "r²SCAN can choose the wrong magnetic order, or give one to a crystal that really has none."], "caution": "Some of these results are doubtful; see the notes after them.", "structure": {"cell": {"a": 9.194, "c": 6.145}, "sites": [["Ac", "8h", 0.1066, 0.315, 0], ["Ru", "4e", 0, 0, 0.321], ["O", "4d", 0, 0.5, 0.25], ["O", "16i", 0.0912, 0.8182, 0.2487]], "relaxed_in": "r²SCAN", "starting_structure": "a guess, made by putting other elements into another crystal's structure, and relaxing or resizing it with learned potentials"}, "values": {"sites": {"Ac": {"Vzz_1e21_V_per_m2": 11.6, "asymmetry": 0.98}, "Ru": {"Vzz_1e21_V_per_m2": 29.1, "asymmetry": 0.0, "isotope": "101Ru", "quadrupole_coupling_size_MHz": 324, "highest_NQR_line_MHz": 97.2}, "O1": {"Vzz_1e21_V_per_m2": -0.07, "asymmetry": 0.0, "Vzz_axis": "along c", "isotope": "17O", "quadrupole_coupling_size_MHz": 0.044, "highest_NQR_line_MHz": 0.013}, "O2": {"Vzz_1e21_V_per_m2": 6.46, "asymmetry": 0.71, "Vzz_axis": "towards a neighbouring Ru", "isotope": "17O", "quadrupole_coupling_size_MHz": 4.0, "highest_NQR_line_MHz": 1.11}}}, "ground_state": {"method": "r²SCAN", "program": "dft", "energy_above_hull_meV_per_atom": 0, "magnetic_order": "antiferromagnetic"}, "notes_on_the_results": {"notes": ["By Löwdin's projections, O1's p orbital along the axis of Vzz holds 1.62 electrons, and the two across it 1.62 each on average; O2's p orbital along the axis of Vzz holds 1.51 electrons, and the two across it 1.67 each on average. These counts move charge from anions to cations, so they compare only between sites with like neighbours, and to about 0.03 electron. In our tests an imbalance of under 0.2 electron followed the gradient poorly.", "Where the asymmetry is near 1, Vzz's sign and axis say little.", "The remaining notes are on the crystal's structure and ground state.", "Without a U, the gap in r²SCAN of a compound with moments on an open d shell can be several times too narrow."]}, "run_times": {"this_property": ["r²SCAN single point with electric field gradients (32 atoms, 80 k-points, spin-polarised): 91 s on 16 vCPUs (Intel Xeon).", "r²SCAN single point (32 atoms, 80 k-points, spin-polarised): 3.4 min on 16 vCPUs (Intel Xeon).", "Together these used 78 vCPU-minutes."]}}